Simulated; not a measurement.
{"formula": "ThS2", "space_group": "Pnma", "property": "relaxed structure and ground state", "method": {"name": "B3LYP", "program": "dft", "in_general": "The crystal is relaxed with density functional theory in a plane-wave PAW code, using B3LYP, a hybrid functional that was fitted to molecules, with a fifth of exact exchange, with spin. DFT starts from a learned potential's guess (PET-MAD or PET-OMat) where that lies near the starting structure, and from the starting structure too where the guess goes far. A few collinear magnetic orders are tried wherever a moment survives, and the relaxation keeps the starting symmetry unless such an order lowers it. All this is at 0 K, for perfectly ordered crystals, without zero-point energy, spin–orbit coupling, a Hubbard U or long-range dispersion forces. Here r²SCAN relaxes each crystal first and searches its magnetic orders. B3LYP then relaxes it again on a coarser k-mesh, and its energy is corrected to the usual mesh by the change that r²SCAN shows between the two. In HSE06, where we tested it, that leaves an error of about 2 meV per atom in an insulator, and up to 20 in a metal. Where both functionals give a crystal no moments and a gap of over 0.15 eV, and r²SCAN shows that the coarser mesh displaces its structure, that is corrected in the same way."}, "notes": ["Thorium has no stable isotope, so this crystal is radioactive."], "structure": {"cell": {"a": 7.365, "b": 4.385, "c": 8.753}, "sites": [["Th", "4c", 0.252, 0.25, 0.1115], ["S", "4c", 0.3614, 0.25, 0.4255], ["S", "4c", 0.4765, 0.25, 0.8382]], "relaxed_in": "B3LYP", "starting_structure": "a measured one from the Crystallography Open Database", "before_relaxation": {"space_group": "Pnma", "cell": {"a": 7.267, "b": 4.273, "c": 8.615}, "sites": [["Th", "4c", 0.2474, 0.25, 0.1198], ["S", "4c", 0.3597, 0.25, 0.4302], ["S", "4c", 0.4703, 0.25, 0.8338]]}}, "values": {"volume_Å3_per_atom": 23.56, "density_g_per_cm3": 6.96, "formation_energy_eV_per_atom": -2.283, "band_gap_eV": 2.61, "least_direct_gap_eV": 2.61, "magnetic_order": "none"}, "measured": ["Measured at an unlisted temperature: a = 7.267 Å, b = 4.273 Å and c = 8.615 Å (Zeitschrift für Naturforschung A 39, 778, 1984; COD 7222862). The relaxed volume is 5.7% larger. In the measured cell, the relaxed fractional coordinates put every atom within 0.08 Å of its measured place."], "notes_on_the_results": {"notes": ["Relaxed ThS₂: space group Pnma, 12 atoms in the primitive cell, 23.56 Å³ per atom, 6.96 g/cm³", "Neighbours: Th has 9 S (7 at 2.86 to 3.00 and 2 at 3.40 Å). S1 has 4 Th (3 at 2.86 and 1 at 2.89 Å). S2 has 5 Th (1 at 2.91, 2 at 3.00 and 2 at 3.40 Å).", "Formation energy: −2.283 eV per atom, from fcc Th (space group Fm-3m) and orthorhombic S₈ (space group Fddd).", "Magnetism: no moments.", "r²SCAN had relaxed the crystal to 22.63 Å³ per atom.", "Band gap (B3LYP): 2.61 eV, direct, at Γ. On this structure r²SCAN's gap is 1.63 eV, and direct."]}, "run_times": {"this_calculation": ["r²SCAN single point, 4 runs (12 atoms): from 6 s (45 k-points) to 14 s (32 k-points, spin-polarised) on 4 vCPUs (AMD EPYC), summing to 45 s.", "r²SCAN relaxation (12 atoms, 32 k-points, 5 steps): 11 s on 4 vCPUs (AMD EPYC).", "B3LYP relaxation (12 atoms, 45 k-points, 6 steps): 71 s on 16 vCPUs (Intel Xeon).", "r²SCAN single point with band energies (12 atoms, 32 k-points, bands at 69 k-points): 7 s on 16 vCPUs (AMD EPYC).", "r²SCAN single point with band energies (12 atoms, 32 k-points, bands at 14 k-points): 7 s on 4 vCPUs (AMD EPYC).", "B3LYP single point with band energies (12 atoms, 32 k-points, bands at 1 k-point): 30 s on 16 vCPUs (AMD EPYC).", "Together these used 33 vCPU-minutes."]}}